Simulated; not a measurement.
{"formula": "SrAgZnF6", "space_group": "C2/c", "property": "refractive index and optical absorption", "method": {"name": "r²SCAN by independent particles, moved to HSE06's gap, without excitons, local fields, phonons or spin–orbit coupling", "program": "dft", "known_error": "We have no test on magnets, and in our tests on 54 other crystals with direct gaps over 1.2 eV, it missed the refractive index measured below the gap by 3% on average."}, "notes": ["The onsets share the error of HSE06's gap. We have no test on such magnets, and in our tests on 44 magnetic insulators of 3d metals HSE06 missed the measured gap by 0.7 eV on average.", "Coordinates of k are in the reciprocal axes of the conventional cell.", "The remaining notes are on the crystal's structure and ground state.", "r²SCAN can choose the wrong magnetic order, or give one to a crystal that really has none."], "caution": "Some of these results are doubtful; see the notes after them.", "structure": {"cell": {"a": 5.735, "b": 9.347, "c": 10.311, "beta": 92.04}, "sites": [["Ag", "4e", 0, 0.3284, 0.25], ["Sr", "4a", 0, 0, 0], ["Zn", "4e", 0, 0.6687, 0.25], ["F", "8f", 0.14, 0.1915, 0.8702], ["F", "8f", 0.1446, 0.4977, 0.8572], ["F", "8f", 0.1912, 0.1675, 0.353]], "relaxed_in": "r²SCAN", "starting_structure": "a calculated one from the Alexandria database"}, "values": {"refractive_index_at_long_wavelengths": 1.54, "electronic_permittivity": 2.36, "refractive_index_at_589_nm": 1.56, "refractive_index_at_589_nm_by_polarisation": {"at 40° from c": 1.47, "at 42° from a": 1.57, "along b": 1.64}, "birefringence_at_long_wavelengths": 0.138, "birefringence_at_589_nm": 0.169, "abbe_number": 22, "onset_of_direct_absorption_at_1_per_μm_eV": 2.96, "onset_above_band_gap_eV": 0.04, "onset_of_direct_absorption_at_10_per_μm_eV": 3.64, "direct_absorption_at_589_nm_per_μm": 0, "efficiency_of_an_ideal_solar_cell_0.5_μm_thick_by_direct_absorption_percent": 2.6}, "ground_state": {"method": "r²SCAN", "program": "dft", "energy_above_hull_meV_per_atom": 69, "magnetic_order": "antiferromagnetic", "kind_of_order_is_decided_in_this_method": false}, "notes_on_the_results": {"notes": ["Every transition is moved up by 1.82 eV, which makes the least direct gap 2.96 eV, as in HSE06. The band gap in HSE06 is 2.92 eV, and without phonons nothing is absorbed between the two.", "The transition across r²SCAN's least direct gap, at a point near k = (0, 0.62, 0.42), is forbidden or nearly so: its Kane energy 2|p|²/m is under 0.01 eV. No transition at that point up to 3.0 eV higher has a mean Kane energy of 1 eV.", "Some polarisation reaches 1 per μm at 2.96 eV, and each has done so by 4.07 eV. But they don't all reach it at once until 5.71 eV.", "Up to 10 eV, the mean ε₂, smoothed by 0.1 eV, has peaks of 0.44 at 3.7 eV, 0.34 at 4.8 eV, 2.8 at 5.7 eV and 0.47 at 6.9 eV.", "Sunlight (AM1.5G) offers 2.3 mA/cm² above the band gap of 2.92 eV, of which a film 500 nm thick on a mirror, with no reflection at its front, absorbs 1.1. With only the radiative loss of a perfect absorber with that gap, a film's efficiency would be 2.6%. That is as uncertain as the absorption near the edge.", "The shift exceeds the gap that it corrects, so the strength of the absorption near the edge is uncertain. Where that absorption is strong, the index is uncertain too, even at long wavelengths. In a magnet one shift for all transitions is crude, and those within an ion's own shell, which colour many such crystals, are missing.", "The remaining notes are on the crystal's structure and ground state.", "The crystal's relaxation began in space group P-31c with 18 atoms in the primitive cell, and didn't keep that symmetry.", "The magnetic order is undecided, since the lowest states are too close to rank with confidence.", "The gap depends on the order: in r²SCAN and on the same k-points, another state, with a net moment of 1.0 μB per formula unit, has a gap that is 0.06 eV narrower.", "Without a U, the gap in r²SCAN of a compound with moments on an open d shell can be several times too narrow."]}, "run_times": {"this_property": ["HSE06 single point with band energies (18 atoms, 32 k-points, bands at 6 k-points, spin-polarised): 77 s on 16 vCPUs (AMD EPYC).", "r²SCAN single point with independent-particle optics (18 atoms, 168 k-points, 84-point k-mesh for the optics, 151 bands, k·p interpolation between the k-points, spin-polarised): 1.9 min on 16 vCPUs (AMD EPYC).", "r²SCAN single point with independent-particle optics (18 atoms, 168 k-points, 1 k-point for the optics, 34 empty bands, spin-polarised): 91 s on 16 vCPUs (AMD EPYC).", "Together these used 74 vCPU-minutes."]}}